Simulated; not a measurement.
{"formula": "Be2SnSiAs4", "space_group": "I-4", "property": "second-order optical susceptibility", "method": {"name": "r²SCAN perturbation theory to third order, for the electrons at low frequency with the ions held", "program": "The DFT code, with our own scripts for the figures over directions", "known_error": "In our tests on CdTe, ZnGeP₂, GaAs and ZnO, whose gaps in r²SCAN are under 1.5 eV, the largest entries were 1.2, 1.2, 1.35 and 3.2 times those measured with infrared light (ZnO's by Zu et al., arXiv:2304.14532), and a smaller entry was far rougher."}, "notes": ["The response has local fields but no excitons, and keeps r²SCAN's own gap, which is about 1.0 eV on its k-mesh, though a mesh can miss the band edges.", "d is half of χ⁽²⁾, in Voigt's notation with x, y and z along a, b and c. Symmetry, and Kleinman's at low frequency, gives the entries that aren't listed, and all change sign in the inverted crystal.", "A powder's d is Kurtz and Perry's root mean square over orientations, which ignores phase matching. The largest d is a size, without its sign.", "The values leave out spin–orbit coupling.", "The remaining notes are on the crystal's structure and ground state.", "With spin–orbit coupling a gap in r²SCAN is usually too narrow, so it needn't be nearer the real one than the gap without."], "structure": {"cell": {"a": 5.475, "c": 10.974}, "sites": [["Be", "2a", 0, 0, 0], ["Be", "2c", 0, 0.5, 0.25], ["Sn", "2b", 0, 0, 0.5], ["Si", "2d", 0, 0.5, 0.75], ["As", "8g", 0.2164, 0.23, 0.1322]], "relaxed_in": "r²SCAN", "starting_structure": "a calculated one from the Open Quantum Materials Database"}, "values": {"powder_d_pm_per_V": 32.6, "largest_d_with_pump_and_harmonic_polarised_alike_pm_per_V": 44.6, "light_polarised_for_that_d": "at θ = 55° from z and φ = −39° from x", "d_pm_per_V": {"d14": 37.8, "d31": -7.99}, "refractive_indices_for_light_polarised": {"across c": 3.278, "along c": 3.213}, "miller_ratio_pm_per_V": 0.037}, "ground_state": {"method": "r²SCAN", "program": "dft", "energy_above_hull_meV_per_atom": 14, "magnetic_order": "none"}, "notes_on_the_results": {"notes": ["Miller's ratio is the powder's d over the cube of the mean linear susceptibility. The run bounds its own numerical error at 0.02 pm/V in an entry of d.", "The remaining notes are on the crystal's structure and ground state.", "At its size, the gap in r²SCAN is typically 20 to 40% too narrow, by our tests, and can be under half the real one."]}, "run_times": {"this_property": ["r²SCAN DFPT Raman tensors and χ⁽²⁾ with their ground state (8 atoms, 5×5×5 k-mesh, 10×10×10 k-mesh for the density and further k-points of its own for the field's response): 5.1 min on 16 vCPUs (AMD EPYC)."]}}